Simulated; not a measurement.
{"formula": "Ca4Rh", "space_group": "Pm-3m", "property": "electric field gradients and quadrupole couplings", "method": {"name": "r²SCAN", "program": "dft", "known_error": "In our tests on 74 crystals, 83 quadrupole couplings of various elements lay typically 10% from the measured ones, and within 25% four times in five, though small ones can be far off."}, "notes": ["The gradients are for atoms at rest. Vzz is the tensor's principal value of largest size. A coupling is the size of eQVzz/h, for the isotope's tabulated quadrupole moment Q (Stone, IAEA, INDC(NDS)-0833, 2021). A site's number counts its element's sites in the structure's order."], "caution": "The crystal's structure or ground state is in some doubt; see the notes after the results.", "values": {"sites": {"Ca1": {"Vzz_1e21_V_per_m2": 0.0}, "Ca2": {"Vzz_1e21_V_per_m2": -3.88, "asymmetry": 0.0, "Vzz_axis": "along ⟨100⟩ (towards a neighbouring Rh)", "isotope": "43Ca", "quadrupole_coupling_size_MHz": 3.83, "highest_NQR_line_MHz": 0.821}, "Rh": {"Vzz_1e21_V_per_m2": 0.0}}}, "structure": {"cell": {"a": 5.59}, "sites": [["Ca", "1a", 0, 0, 0], ["Ca", "3c", 0, 0.5, 0.5], ["Rh", "1b", 0.5, 0.5, 0.5]], "relaxed_in": "r²SCAN", "starting_structure": "a calculated one from the Alexandria database"}, "ground_state": {"method": "r²SCAN", "program": "dft", "energy_above_hull_meV_per_atom": 56, "magnetic_order": "none"}, "notes_on_the_results": {"notes": ["The remaining notes are on the crystal's structure and ground state.", "Another structure of this formula, one from Alexandria in space group Cmce, lies 27 meV per atom below the crystal."]}, "run_times": {"this_property": ["r²SCAN single point with electric field gradients, 2 runs (5 atoms): 11 s (1,024 k-points) and 21 s (2,916 k-points) on 4 vCPUs (Intel Xeon)."]}}